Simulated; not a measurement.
{"formula": "NaMg3AlMo5O20", "space_group": "P-1", "property": "effective masses", "method": {"name": "r²SCAN without spin–orbit coupling or phonons, as the bare bands' conductivity masses, averaged over each edge's carriers at 300 K", "program": "The DFT code and BoltzTraP2 26.3.1"}, "notes": ["A carrier's mass is the harmonic mean over directions.", "The distance to the next band is the least at one k-point, among the states within 0.1 eV of the edge.", "A density-of-states mass gives the effective density of states at 300 K, and can lie under the conductivity mass where a band isn't parabolic.", "Values are capped at 50 mₑ. A heavier mass is only rough, and the interpolation's noise can make it far too light.", "Coordinates of k are in the reciprocal axes of the conventional cell.", "The remaining notes are on the crystal's structure and ground state.", "In a wide-gap oxide of Ti, V, Nb, Ta, Mo or W, the gap in r²SCAN is typically 0 to 15% below the measured edge of absorption, by our tests."], "caution": "Some of these results are doubtful; see the notes after them.", "structure": {"cell": {"a": 6.846, "b": 6.929, "c": 17.607, "alpha": 87.94, "beta": 87.7, "gamma": 78.66}, "sites": [["Na", "2i", 0.1086, 0.3363, 0.3107], ["Mg", "2i", 0.168, 0.0853, 0.1138], ["Mg", "2i", 0.1837, 0.8277, 0.4932], ["Mg", "2i", 0.2231, 0.5722, 0.8746], ["Al", "2i", 0.2523, 0.3008, 0.7358], ["Mo", "2i", 0.2139, 0.8257, 0.2824], ["Mo", "2i", 0.2484, 0.5466, 0.0876], ["Mo", "2i", 0.2722, 0.3063, 0.5308], ["Mo", "2i", 0.2714, 0.0611, 0.9032], ["Mo", "2i", 0.3179, 0.7799, 0.6928], ["O", "2i", 0.037, 0.6682, 0.2675], ["O", "2i", 0.085, 0.388, 0.1229], ["O", "2i", 0.1251, 0.1334, 0.5049], ["O", "2i", 0.1462, 0.8712, 0.879], ["O", "2i", 0.1559, 0.0562, 0.2338], ["O", "2i", 0.1616, 0.7941, 0.1134], ["O", "2i", 0.1764, 0.7998, 0.6117], ["O", "2i", 0.1949, 0.8767, 0.3781], ["O", "2i", 0.1996, 0.5311, 0.4814], ["O", "2i", 0.1969, 0.1215, 0.9959], ["O", "2i", 0.2266, 0.589, 0.7517], ["O", "2i", 0.2346, 0.2853, 0.8428], ["O", "2i", 0.2525, 0.3432, 0.6309], ["O", "2i", 0.26, 0.5354, 0.9887], ["O", "2i", 0.2859, 0.0197, 0.7324], ["O", "2i", 0.4355, 0.2969, 0.333], ["O", "2i", 0.4666, 0.7184, 0.2619], ["O", "2i", 0.4752, 0.0355, 0.1028], ["O", "2i", 0.4777, 0.457, 0.1284], ["O", "2i", 0.4819, 0.7905, 0.494]], "relaxed_in": "r²SCAN", "starting_structure": "a calculated one from the Materials Project"}, "values": {"electron_mass_mₑ": 29, "electron_masses_by_direction_mₑ": {"at 12° from b": 13, "at 32° from the normal to the bc plane": "over 50", "at 13° from [10−1]": "over 50"}, "electron_density_of_states_mass_mₑ": 12, "effective_density_of_conduction_states_at_300_K_per_cm3": 1.1e+21, "conduction_bottom_at": "zone-boundary point k = (0, 0, 0.5)", "distance_to_the_next_conduction_band_eV": 0.0, "hole_mass_mₑ": "over 50", "hole_masses_by_direction_mₑ": {"at 4° from a": 23, "at 5° from the normal to the ac plane": "over 50", "normal to the ab plane": "over 50"}, "hole_density_of_states_mass_mₑ": 13, "effective_density_of_valence_states_at_300_K_per_cm3": 1.2e+21, "valence_top_at": "Γ", "distance_to_the_next_valence_band_eV": 0.04}, "ground_state": {"method": "r²SCAN", "program": "dft", "energy_above_hull_meV_per_atom": 0, "magnetic_order": "none"}, "notes_on_the_results": {"notes": ["The conduction band comes within 0.02 eV of its bottom at Γ too.", "Electrons, whose edge lies at the zone-boundary point k = (0, 0, 0.5): 13.1 mₑ at 12° from b, 64 at 32° from the normal to the bc plane and 100 at 13° from [10−1], with a harmonic mean of 29.5. Their band comes within 0.02 eV of that edge at Γ, where the gap counts as direct. Their density-of-states mass, with all bands and valleys, is 12.4 mₑ. At the edge's own wavevector, the next band lies 0.06 eV higher. Among the states within 0.1 eV of the edge, that vertical distance falls to zero.", "Holes, whose edge lies at Γ: 23.1 mₑ at 4° from a, 120 at 5° from the normal to the ac plane and 290 normal to the ab plane, with a harmonic mean of 54. Their density-of-states mass, with all bands and valleys, is 13.1 mₑ. At the edge's own wavevector, the next band lies 0.13 eV lower. Among the states within 0.1 eV of the edge, that vertical distance falls to about 0.04 eV.", "HSE06 puts the valence top at zone-boundary point k = (0, 0, 0.5), so the holes' masses may differ from these.", "A check of the slopes at some points suggests that the interpolation makes the electrons about 10% too heavy."], "on_the_method": {"known_error": "We have no test on bands as narrow as its electrons' and holes', whose masses depend strongly on the functional, and whose real carriers often hop as small polarons."}}, "run_times": {"this_property": ["r²SCAN single point with band energies, 5 runs (60 atoms, 12 k-points): from 19 s (bands at 2 k-points) to 4.5 min (bands at 320 k-points) on 16 vCPUs, summing to 9.4 min.", "BoltzTraP2, band interpolation and Boltzmann transport (60 atoms, 25 bands, 79 irreducible k-points): 7 s on 4 vCPUs (AMD EPYC).", "Together these used 2.5 vCPU-hours."]}}